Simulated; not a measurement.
{"property": "capture of carriers at a defect's level", "host": "diamond", "formula": "C", "space_group": "Fd-3m", "defect": "O on a site of C next to a vacancy of C", "symbol": "O_C–v_C", "level": "(-1/-2)", "series": ["Capture at the levels of O_C–v_C in diamond", "Capture at the (-1/-2) level of O_C in diamond, alone and with a neighbouring defect", "Capture at the (-1/-2) level of v_C in diamond, alone and with a neighbouring defect"], "method": "Every value is calculated by DFT, and not measured, in our plane-wave PAW DFT code. Each is under its method's name: the screened hybrid HSE06; DD-r²SCAN, which is r²SCAN with a share of 1/ε∞ = 0.173 of unscreened exact exchange; the middle-range hybrid HISS; or plain r²SCAN, whose gap is too narrow. The cell has 216 sites, on r²SCAN's lattice, with a shifted 2×2×2 k-mesh and smooth cutoffs centred on 510 eV (HSE06 and HISS) and 540 eV (DD-r²SCAN and r²SCAN). Each charge's start came from a search of many sites, shapes and spins in r²SCAN and HSE06, on an earlier build. HSE06 relaxed those starts. To find two states that a downhill path joins, one charge's structure is then given the other charge and relaxed. Each method relaxed both states at those spins, and followed each along the line through the minima, with closed shells kept unpolarised. Lower electronic states were searched for at both minima's structures, and not at the other points. The points take a looser SCF tolerance than the default, which moved a test's energy by under 0.2 meV. Where the carrier leaves its orbital on the defect, the difference of the two curves is extended as a straight line. Levels have Kumagai and Oba's correction (Phys. Rev. B 89, 195205), and count from that method's own band edges. Cross-sections follow Alkauskas, Yan and Van de Walle (Phys. Rev. B 90, 075202), on each method's anharmonic curves. All take HSE06's electron–phonon coupling with the bands within 26 meV of the edge, uncorrected for the cell's charge, and a point charge's Sommerfeld factor at HSE06's harmonic mean mass. That analysis is by our own code. There is no spin–orbit coupling, dispersion term, vibrational entropy or narrowing of the gap by vibrations.", "lab_check": {"result": "This kind missed most of the marks that were set before it was compared with measurements. Only its levels passed. The figures are HSE06's, mostly for Si, Ge and GaN, and no gate oxide or silicon nitride was checked.", "levels": "Passed in HSE06 and DD-r²SCAN, and missed in the other two. 55 of 57 were found, and missed by 0.13 eV on average (10% of the gap), and by up to 0.67. DD-r²SCAN's missed by 0.13, HISS's by 0.18 and r²SCAN's by 0.28. Differences within a host missed by 0.14 eV, which is 90% of their mean size, though those over 0.2 eV had the right sign in 93% of pairs. The only three in oxides (Ga₂O₃ and ZnO) were all about 0.4 eV too shallow (34 to 71% of their depth). HSE06's gaps of GaN and AlN are 8% too narrow, and the other hybrids' 5 to 16% too wide. Oxides' gaps may be further off.", "relaxation_energies": "Missed. 20 were too large by 0.17 eV on average (53% of the measured mean), as an offset and not a factor, and the other hybrids' were larger still. In GaN about 0.07 eV of that comes from how the measured ones are defined. Changes within a host were good to 28%, and those over 0.1 eV had the right sign in 96% of pairs. Ten phonon energies were 37% too low, largely as they leave out the ions beyond the cell.", "light": "Missed. All 16 energies were too low, by 0.45 eV on average (17%; DD-r²SCAN's missed by 12% and HISS's by 11%) and by up to 1.3 in ZnO, though changes over 0.2 eV within a host all had the right sign. Ten widths in GaN were within 11% on average, but their order was unreliable.", "cross_sections": "Missed badly. 30 of 44 got a value. The 16 that release under three times their relaxation energy were off by a median factor of 10, and by up to 10⁵. The other 14 were off by a median factor of about 6,000, and by up to 10¹⁰ or more, nearly all too low, as were all 7 at attractive centres.", "barriers": "Missed. The cross-sections' own had a value for only 11, which missed by 0.02 eV on average, or as much as their size. Of the 16 classical barriers on the curves, 8 were under 0.1 eV, and the rest were 0.12 to 2.3 eV. So a high barrier or a small cross-section here doesn't show that the real capture is slow."}, "known_error": "A random sample, of 69 levels of 25 defects, was repeated in HSE06 in a cell about twice as large, at one k-point. In gaps over 2 eV the levels moved by 0.3% of the gap on average, the relaxation energies by 1.5% of their mean and the barriers by 5% of theirs. In narrower gaps those were 1.3%, 7% and 27%, the last mostly in a few cases. Cross-sections typically moved under twofold, but at worst by over 10⁵ (in Ge). By the later, fuller set of those repeats, about one in nine distances between the minima, and one in seven Huang–Rhys factors, moved by 10% or more. Searching 26 crossings in all coordinates changed their barriers by about 20% of their mean, and lowered 5 by over 0.1 eV. In a small cell, VASP's HSE06 repeated 172 sums of the two relaxation energies to 0.3% of their mean in the wider gaps, and to 0.5% in the narrower. In one more it ended in another electronic state, and was 55% higher. A barrier that rests on an extended curve is rough. Searching 61 defects again, with three times the random moves, found a lower state at 7 of their 183 stable charges (4%).", "definitions": "Q is the mass-weighted distance along the straight line from the higher charge's minimum (x = 0) to the lower's (x = 1). A charge's relaxation energy is its energy at the other's structure above its own minimum. Its phonon energy is from the cell's curvature along Q about that minimum, and its Huang–Rhys factor counts the phonons in its relaxation. A barrier on the curves is the least classical energy at which the two states meet, with the carrier at its band's edge. Tunnelling or a crossing off the line can make a real activation energy far lower, and a repulsive centre's field adds to it. Marcus's is (released − λ)²/4λ, for the mean relaxation energy λ, where the two are within twofold. A capture is inverted if it releases more than the final charge's relaxation energy. Light's energies are vertical ones, between the level and that band's edge. They're given where they lie in the gap and both charges keep the carrier on the defect, and don't show that it glows. A width is at half height, for a Gaussian. It takes one vibration along the line for all those in the cell, and so is narrower than they would give wherever soft and stiff ones both take part. A cross-section is for direct capture by many phonons alone, into one final structure, and is the coefficient over √(3kT/m), with the density-of-states mass. It leaves out capture through excited or hydrogen-like states, other vibrations, Auger capture and light, so a real one can be far larger. The carrier is taken to be in its band, though many oxides trap holes by themselves. A host's atom between the sites, with an empty site beside it, has sometimes just swung aside by about 1 Å, with its bonds whole. A small v is a vacancy.", "notes_with_values_in_HSE06_unless_they_name_another_method": ["Some of these results are doubtful; see the notes after them."], "band_gap_eV": {"HSE06": 5.3, "DD-r²SCAN": 5.59, "HISS": 6.02, "r²SCAN": 4.36}, "level_above_valence_band_eV": {"HSE06": 4.88, "DD-r²SCAN": 5.1, "HISS": 5.44, "r²SCAN": 4.33}, "distance_between_the_minima_u½Å": {"HSE06": 0.7, "DD-r²SCAN": 0.7, "HISS": 0.73, "r²SCAN": 0.64}, "longest_move_of_an_atom_Å": {"HSE06": 0.16, "DD-r²SCAN": 0.16, "HISS": 0.17, "r²SCAN": 0.14}, "states": [{"charge": -1, "net_spin_μB": 3, "structure_in_HSE06": "One O lies on a 4-fold site of C, with 2 C at 1.42 Å. A 4-fold site of C is empty, 1.62 Å from the O.", "relaxation_energy_eV": {"HSE06": 0.27, "DD-r²SCAN": 0.28, "HISS": 0.3, "r²SCAN": 0.22}, "phonon_energy_meV": {"HSE06": 68, "DD-r²SCAN": 69, "HISS": 70, "r²SCAN": 69}, "Huang_Rhys_factor": {"HSE06": 3.9, "DD-r²SCAN": 4.0, "HISS": 4.3, "r²SCAN": 3.3}}, {"charge": -2, "net_spin_μB": 2, "structure_in_HSE06": "One O lies 0.42 Å from a 4-fold site of C, with 2 C at 1.39 Å. A 4-fold site of C is empty, 1.57 Å from the O.", "relaxation_energy_eV": {"HSE06": 0.26, "DD-r²SCAN": 0.27, "HISS": 0.3, "r²SCAN": 0.05}, "phonon_energy_meV": {"HSE06": 67, "DD-r²SCAN": 68, "HISS": 68, "r²SCAN": 62}, "Huang_Rhys_factor": {"HSE06": 3.8, "DD-r²SCAN": 3.9, "HISS": 4.3, "r²SCAN": 0.81}}], "electron_capture": {"reaction": "O_C–v_C(-1) + e⁻ → O_C–v_C(-2)", "centre": "repulsive", "energy_released_eV": {"HSE06": 0.41, "DD-r²SCAN": 0.48, "HISS": 0.58, "r²SCAN": 0.03}, "barrier_rests_on_an_extended_curve_in": "HSE06, DD-r²SCAN and r²SCAN", "barrier_on_the_curves_eV": {"HSE06": 0.03, "DD-r²SCAN": 0.05, "HISS": 0.08, "r²SCAN": 0.03}, "Marcus's_barrier_eV": {"HSE06": 0.02, "DD-r²SCAN": 0.04, "HISS": 0.07}, "emitted_light_eV": {"HSE06": 0.15, "DD-r²SCAN": 0.22, "HISS": 0.28}, "absorbed_light_that_frees_the_carrier_eV": {"HSE06": 0.68, "DD-r²SCAN": 0.76, "HISS": 0.88, "r²SCAN": 0.25}, "direct_multiphonon_cross_section_at_300_K_cm²": {"HSE06": 9.7e-19, "DD-r²SCAN": 6.8e-19, "HISS": 4.5e-19, "r²SCAN": 3.5e-19}, "its_range_among_the_hybrids_in_decades": 0.3, "in_HSE06": {"coupling_eV_per_u½Å": 0.044, "coupling_taken_at": "O_C–v_C(-2)", "Sommerfeld_factor_at_300_K": 0.00065, "coefficient_at_300_K_cm³_per_s": 1.6e-11, "cross_section_cm²": {"150 K": 1e-19, "450 K": 2.7e-18}, "its_activation_energy_near_300_K_eV": 0.07}}, "hole_capture": {"reaction": "O_C–v_C(-2) + h⁺ → O_C–v_C(-1)", "centre": "attractive", "energy_released_eV": {"HSE06": 4.88, "DD-r²SCAN": 5.1, "HISS": 5.44, "r²SCAN": 4.33}, "barrier_on_the_curves_eV": {"HSE06": "over 2.5", "DD-r²SCAN": "over 2.5", "HISS": "over 2.5", "r²SCAN": "over 2.5"}, "Marcus's_barrier_eV": {"HSE06": "over 2.5", "DD-r²SCAN": "over 2.5", "HISS": "over 2.5"}, "emitted_light_eV": {"HSE06": 4.62, "DD-r²SCAN": 4.83, "HISS": 5.14, "r²SCAN": 4.11}, "its_width_at_0_K_eV": {"HSE06": 0.31, "DD-r²SCAN": 0.32, "HISS": 0.33, "r²SCAN": 0.3}, "absorbed_light_that_frees_the_carrier_eV": {"HSE06": 5.14, "DD-r²SCAN": 5.37, "HISS": 5.74}, "doubts_on_the_cross_section": "In HSE06 the capture releases over three times its relaxation energy, where one vibration gives far too little, and other routes usually take over. An attractive centre often captures much faster through its hydrogen-like states.", "direct_multiphonon_cross_section_at_300_K_cm²": {"HSE06": "under 1e-24", "DD-r²SCAN": "under 1e-24", "HISS": "under 1e-24", "r²SCAN": "under 1e-24"}, "in_HSE06": {"coupling_eV_per_u½Å": 0.074, "coupling_taken_at": "O_C–v_C(-1)", "Sommerfeld_factor_at_300_K": 32.0}}, "agreement_between_methods": {"the_level_lies": {"in the gap's upper half": "HSE06, DD-r²SCAN, HISS and r²SCAN"}, "the_lower_barrier_on_the_curves_is": {"the electron's": "HSE06, DD-r²SCAN, HISS and r²SCAN"}, "the_electron's_capture_is": {"inverted": "HSE06, DD-r²SCAN and HISS", "not inverted": "r²SCAN"}, "the_hole's_capture_is": {"inverted": "HSE06, DD-r²SCAN, HISS and r²SCAN"}, "range_of_λ_among_the_hybrids_as_percent_of_its_mean": 13}, "atoms_in_HSE06": {"orbital_that_takes_the_carrier": "By Löwdin's projections at x = 0.5 and one k-point, which can make like atoms differ, it has 60% on C6 (mostly p) and 8% on O1 (mostly p), and 7% on the half of the atoms that is furthest from the defect.", "bonds_and_near_distances_that_change_most_Å_from_-1_to_-2": ["C5–O1 2.509 → 2.375", "C6–C8 1.485 → 1.459", "C1–O1 1.416 → 1.395", "C2–O1 1.416 → 1.395", "C6–C9 1.476 → 1.458", "C6–C10 1.476 → 1.458", "C11–C7 1.530 → 1.521"], "shortest_distances_between_a_vacancy's_neighbours_Å": ["C–O 2.51 → 2.38 (2.52 in the perfect crystal)", "C–C 2.63 → 2.62 (2.52 in the perfect crystal)", "C–C 2.68 → 2.69 (2.52 in the perfect crystal)", "C–C 2.68 → 2.69 (2.52 in the perfect crystal)", "C–O 2.73 → 2.72 (2.52 in the perfect crystal)", "C–O 2.73 → 2.72 (2.52 in the perfect crystal)"], "columns": "atom | place at x = 0, in Å from the defect's middle | move to x = 1, in Å | moments at x = 0 and 1, in μB", "nearest_atoms": ["O1 | 0.58 -0.40 -0.40 | 0.06 0.10 0.10 | 0.14 0.03", "C1 | 1.27 -1.34 0.40 | 0.01 0.02 0.00 | 0.01 0.00", "C2 | 1.27 0.40 -1.34 | 0.01 0.00 0.02 | 0.01 0.00", "C3 | -1.53 1.34 -0.52 | 0.00 0.00 0.00 | 0.42 0.41", "C4 | -1.53 -0.52 1.34 | 0.00 0.00 0.00 | 0.42 0.41", "C5 | 0.37 1.36 1.36 | 0.01 0.01 0.01 | 0.46 0.46", "C6 | -0.74 -1.52 -1.52 | 0.01 0.00 0.00 | 0.52 0.00", "C7 | 2.12 -0.47 1.31 | 0.01 0.00 0.01 | 0.01 0.01", "C8 | 0.29 -2.28 -2.28 | -0.02 0.00 0.00 | 0.03 0.00", "C9 | -1.49 -0.50 -2.27 | 0.01 -0.03 0.00 | 0.04 0.01", "C10 | -1.49 -2.27 -0.50 | 0.01 0.00 -0.03 | 0.04 0.01", "C11 | 3.00 -1.37 2.19 | 0.01 0.00 0.01 | 0.00 0.00"]}, "curves_in_HSE06": {"columns": "x | Q in u½Å | the cell's energy in eV above its own minimum, of O_C–v_C(-1) | of O_C–v_C(-2). Brackets mark a point that the curve leaves out, as one charge's electrons are changing their state there or before it, and a dash one that wasn't obtained.", "points": ["-3.19 | -2.24 | 2.476 | –", "-2.24 | -1.58 | 1.365 | –", "-1.46 | -1.03 | 0.598 | –", "-0.72 | -0.50 | 0.144 | (0.222)", "0.00 | 0.00 | 0.000 | 0.257", "0.25 | 0.18 | 0.017 | 0.146", "0.50 | 0.35 | 0.068 | 0.066", "0.75 | 0.53 | 0.152 | 0.016", "1.00 | 0.70 | 0.269 | 0.000", "1.73 | 1.21 | 0.788 | 0.144", "2.48 | 1.74 | 1.606 | 0.609", "3.22 | 2.26 | 2.716 | 1.413", "3.98 | 2.80 | 4.177 | 2.616"]}, "host_crystal": {"primitive_cell_Å": ["0.0000 1.7799 -1.7799", "-1.7799 -1.7799 0.0000", "0.0000 1.7799 1.7799"], "supercell_matrix": [[-3, 0, 3], [-3, 0, -3], [-3, -6, -3]], "nearest_image_Å": 10.7, "means_over_directions_in_r²SCAN": {"optical_permittivity": 5.78, "static_permittivity": 5.78}, "masses_of_one_band_and_valley_in_HSE06": {"electron": {"density_of_states": 0.48, "harmonic_mean": 0.37}, "hole": {"density_of_states": 0.61, "harmonic_mean": 0.33}}}, "notes_on_the_results": {"notes_with_values_in_HSE06_unless_they_name_another_method": ["In the search for starts O_C–v_C(-1) had another spin within 0.1 eV, so its spin is undecided.", "In r²SCAN the search's lowest O_C–v_C(-1) had a net spin of 1 μB, but that method's values here are at HSE06's spin.", "In the search for starts O_C–v_C(-2) had another spin within 0.1 eV, so its spin is undecided.", "At the other charge's structure O_C–v_C(-2) has a lower electronic state than the one whose values are given: by 0.15 eV in HSE06 (net spin 2 μB), 0.19 eV in DD-r²SCAN (net spin 2 μB) and 0.21 eV in HISS (net spin 2 μB).", "In r²SCAN the carrier changes its orbital on the defect between the minima. The curves keep to one orbital, so barriers beyond that change are less sure."]}, "run_times": ["HSE06 relaxation and search for lower electronic states in our DFT code, 3 runs (215 atoms): 33 to 56 s each on one H100.", "HSE06 in our DFT code: both charges' relaxations, the points of both curves, and the searches for lower electronic states (215 atoms): 318 s on one H100.", "HSE06 relaxation of the perfect supercell, and band edges in the primitive cell, in our DFT code (216 atoms): 13 s on one H100.", "HSE06 electron–phonon couplings with the band edges in our DFT code (215 atoms): 211 s on one H100.", "DD-r²SCAN in our DFT code: both charges' relaxations, the points of both curves, and the searches for lower electronic states (215 atoms): 404 s on one H100.", "DD-r²SCAN relaxation of the perfect supercell, and band edges in the primitive cell, in our DFT code (216 atoms): 15 s on one H100.", "HISS in our DFT code: both charges' relaxations, the points of both curves, and the searches for lower electronic states (215 atoms): 378 s on one H100.", "HISS relaxation of the perfect supercell, and band edges in the primitive cell, in our DFT code (216 atoms): 24 s on one H100.", "r²SCAN in our DFT code: both charges' relaxations, the points of both curves, and the searches for lower electronic states (215 atoms): 2,724 s on 32 vCPUs (AMD EPYC 9755).", "r²SCAN relaxation of the perfect supercell, and band edges in the primitive cell, in our DFT code (216 atoms): 38 s on 32 vCPUs (Intel Xeon)."]}